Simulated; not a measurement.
{"material": "TiB on c-BN(110)", "family": "contacts to nitride semiconductors", "design": {"semiconductor": "c-BN", "face": "(110)", "contact": "TiB"}, "name": "TiB on c-BN(110)", "semiconductor": "c-BN", "semiconductor_face": "(110)", "contact": "TiB", "contact_structure": "relaxed from COD 9008946", "contact_space_group": "Pnma", "spin": "none, so any magnetic order is left out", "terminating_element": null, "segregated_element": null, "method": "Periodic cells of alternating semiconductor and contact, each with two interfaces and its own orientation of the contact, which takes the strain. The learned potential PET-MAD chose each cell's endings and arrangement. Our DFT code then relaxed all but the semiconductor's middle in r²SCAN (PAW, 480 eV). A barrier joins r²SCAN's Fermi level to the bulk's HSE06 band edges through the electrostatic potential in that middle, with spin–orbit coupling in the valence edge. It and the interface energy are means of the cell's two interfaces. The interface energy is against the bulk semiconductor and the strained contact, whose strain energy is the learned potential's, at the chemical potentials given, which are in the middle of any range that is left free, and against the pure element for any added atoms. That with no reservoir has each cell at the potentials that favour it least, of those that the two crystals allow. A relaxation has settled once its forces are under 0.12 eV/Å and the next step promises under 0.03 eV, or once they are under 0.35 eV/Å and two steps have gained under 0.03 eV.", "check_against_measurements": {"summary": "This method failed its comparison with measurements on such contacts. Against published electron barriers of 13 contacts on GaN and AlN, it was 1.16 eV off (root mean square), though studies of n-type and p-type layers differ by more than that among themselves. Within one study, the difference between two contacts was 1.00 eV off, which is worse than the 0.42 eV of predicting none. AlGaN₂, BN, most compounds and interface energies are unchecked. That comparison came before the search was made to favour stoichiometric faces, and a rerun of most of its cases was still worse than predicting none. The calculated gaps of GaN and AlN are 3.15 and 5.61 eV, against a measured 3.43 (Liu et al., MRS Proceedings) and 6.02 (Physical Review B 82, 075208, 2010). So these values are this method's, and aren't known to be a real contact's.", "properties": {}}, "notes": ["with one cell, the barrier is that of the arrangement found, and another search could give a different one", "every interface is clean and at 0 K; the search lets the outer 3 to 4 Å of each crystal mix, which for a reactive metal can take up most or all of the contact, as that may be only 11 Å thick", "the search is short and can miss the lowest arrangement, and the barriers have no image lowering or band bending", "the k-mesh is shifted to leave out the zone's centre, so states at a band's very edge aren't sampled; a negative barrier means that the Fermi level lies in the band, and its size is rough", "VASP supplied the band edges' small steps from the k-mesh to the true extrema, and the spin–orbit shift", "in choosing the cells, any more or less N than a stoichiometric face has was priced at whichever end of the semiconductor's range of chemical potentials favours it least"], "electron_barrier_eV": 3.33, "hole_barrier_eV": 2.45, "hse06_band_gap_eV": 5.78, "interface_energy_J_per_m2": 3.01, "interface_energy_with_no_reservoir_J_per_m2": 4.31, "values_are": "means over the cells", "cells_without_a_result": 0, "barrier_standard_error_eV": 0.27, "barrier_standard_error_is": "from the 0.27 eV by which such a contact's cells usually scatter", "chemical_potentials_against_the_elements_eV": {"B": -0.9, "N": -1.74, "Ti": -0.9}, "cells": [{"contact_face": "(100)", "contact_strains_percent": [2.7, -2.9], "area_angstrom2": 27.7, "formula": "B64N49Ti20", "electron_barrier_eV": 3.33, "hole_barrier_eV": 2.45, "interface_energy_J_per_m2": 3.01, "rough_electron_barriers_at_the_semiconductors_upper_and_lower_faces_from_the_field_in_its_middle_eV": [3.21, 3.46], "k_mesh": [6, 4, 1], "largest_force_eV_per_angstrom": 0.29, "relaxation_settled": true, "thickest_mixed_layer_angstrom": 0.0, "contact_atoms": 36, "contact_atoms_over_3.6_angstrom_from_the_semiconductors": 23, "structure_from_the_learned_potential": {"lattice_angstrom": [[2.555, 3.613, 0.0], [-5.11, 3.613, 0.0], [-1.226, -0.899, 35.338]], "species": ["Ti", "Ti", "B", "B", "B", "B", "Ti", "Ti", "Ti", "Ti", "N", "N", "N", "B", "B", "B", "N", "B", "B", "N", "N", "N", "B", "N", "N", "B", "B", "B", "N", "B", "B", "B", "N", "N", "N", "N", "N", "B", "B", "N", "B", "N", "N", "N", "B", "B", "B", "N", "N", "N", "B", "B", "B", "N", "N", "N", "B", "B", "B", "N", "N", "N", "B", "B", "B", "N", "N", "N", "B", "B", "B", "N", "N", "N", "B", "B", "B", "N", "B", "N", "B", "N", "B", "B", "N", "N", "N", "B", "B", "N", "B", "B", "B", "N", "N", "B", "N", "N", "N", "B", "B", "N", "B", "B", "B", "N", "N", "Ti", "Ti", "Ti", "Ti", "B", "B", "B", "B", "Ti", "Ti", "Ti", "Ti", "B", "B", "B", "B", "Ti", "Ti", "Ti", "Ti", "B", "B", "B", "B", "Ti", "Ti"], "cartesian_positions_angstrom": [[-0.633, 1.924, -14.28], [-3.194, 3.726, -14.254], [0.608, 3.671, -13.412], [-1.967, 5.458, -13.322], [1.361, 2.025, -12.988], [-1.212, 3.816, -12.97], [-2.567, 1.952, -12.02], [0.04, 0.158, -12.002], [0.059, 2.847, -11.352], [-2.569, 4.603, -11.244], [-1.244, 1.103, -10.861], [-2.554, 6.235, -9.635], [-2.557, 2.752, -9.609], [-1.305, 1.82, -9.539], [-1.245, 5.533, -9.486], [1.254, 1.889, -9.444], [-0.017, 2.676, -9.417], [-0.02, -0.005, -8.326], [-2.552, 3.622, -8.317], [-3.849, 4.487, -8.303], [-1.267, 4.519, -8.298], [-1.297, 0.88, -8.285], [-0.01, 3.616, -8.25], [-2.561, 6.313, -7.04], [-2.559, 2.71, -7.03], [-1.28, 5.424, -7.014], [1.268, 1.802, -6.997], [-1.284, 1.8, -7.008], [-0.012, 2.704, -6.983], [-2.559, 3.61, -5.745], [-0.004, -0.008, -5.744], [-0.005, 3.611, -5.722], [-3.838, 4.506, -5.741], [-1.287, 4.519, -5.741], [-1.279, 0.899, -5.733], [-2.556, 2.708, -4.472], [-2.558, 6.316, -4.47], [-1.278, 1.808, -4.456], [-1.277, 5.421, -4.46], [-0.003, 2.707, -4.457], [1.273, 1.804, -4.464], [-1.278, 4.517, -3.194], [-3.832, 4.517, -3.194], [-1.278, 0.903, -3.194], [-2.555, 3.613, -3.194], [-5.11, 3.613, -3.194], [0.0, 3.613, -3.194], [-2.555, 2.71, -1.916], [-2.555, 6.323, -1.916], [0.0, 2.71, -1.916], [-1.278, 5.42, -1.916], [1.278, 1.807, -1.916], [-1.278, 1.807, -1.916], [-1.278, 4.517, -0.639], [-3.832, 4.517, -0.639], [-1.278, 0.903, -0.639], [-2.555, 3.613, -0.639], [0.0, 0.0, -0.639], [0.0, 3.613, -0.639], [-2.555, 2.71, 0.639], [-2.555, 6.323, 0.639], [0.0, 2.71, 0.639], [-1.278, 5.42, 0.639], [-3.832, 5.42, 0.639], [-1.278, 1.807, 0.639], [-1.278, 4.517, 1.916], [-3.832, 4.517, 1.916], [-1.278, 0.903, 1.916], [-2.555, 3.613, 1.916], [-5.11, 3.613, 1.916], [0.0, 3.613, 1.916], [-2.555, 2.71, 3.194], [-2.555, 6.323, 3.194], [0.0, 2.71, 3.194], [-1.278, 5.42, 3.194], [1.278, 1.807, 3.194], [-1.278, 1.807, 3.194], [-1.277, 4.512, 4.459], [0.001, 0.005, 4.464], [1.274, 4.513, 4.468], [-2.554, 3.612, 4.462], [-3.83, 4.517, 4.47], [0.002, 3.611, 4.456], [-1.274, 5.414, 5.722], [-2.552, 2.708, 5.747], [-2.551, 6.326, 5.743], [-0.006, 2.702, 5.739], [-1.281, 1.793, 5.745], [1.281, 1.803, 5.747], [-1.28, 4.517, 6.981], [-2.546, 3.613, 7.015], [-0.007, 3.607, 7.003], [0.002, 0.008, 7.02], [-3.821, 4.513, 7.041], [-1.285, 0.891, 7.041], [-1.286, 5.439, 8.233], [-2.543, 6.338, 8.297], [-0.009, 2.666, 8.295], [-2.562, 2.685, 8.313], [1.297, 1.819, 8.313], [-1.291, 1.78, 8.336], [-1.29, 4.483, 9.38], [-0.041, 3.644, 9.471], [-2.564, 3.666, 9.521], [0.052, 0.075, 9.557], [-3.816, 4.555, 9.63], [1.266, 4.45, 9.665], [1.276, 2.769, 11.16], [-1.24, 4.59, 11.257], [-1.252, 1.951, 11.695], [-3.785, 3.702, 11.731], [-2.452, 5.639, 12.837], [0.143, 3.843, 12.85], [1.926, 3.681, 13.14], [-0.612, 5.501, 13.202], [0.677, 1.907, 14.05], [-1.872, 3.722, 14.082], [0.7, 4.638, 14.953], [-1.867, 6.451, 14.955], [-0.632, 2.764, 15.86], [-3.188, 4.572, 15.859], [-2.434, 2.928, 16.23], [0.123, 1.122, 16.222], [-1.206, 4.661, 17.135], [1.348, 2.854, 17.134], [-1.207, 1.951, 18.013], [-3.763, 3.758, 18.014], [0.121, 3.827, 18.921], [-2.433, 5.634, 18.926], [-0.632, 5.476, 19.291], [1.925, 3.666, 19.289], [-1.863, 3.742, 20.204], [0.704, 1.926, 20.201]]}, "structure_relaxed_in_r2scan": {"lattice_angstrom": [[2.555, 3.613, 0.0], [-5.11, 3.613, 0.0], [-1.236, -0.895, 35.374]], "species": ["Ti", "Ti", "B", "B", "B", "B", "Ti", "Ti", "Ti", "Ti", "N", "N", "N", "B", "B", "B", "N", "B", "B", "N", "N", "N", "B", "N", "N", "B", "B", "B", "N", "B", "B", "B", "N", "N", "N", "N", "N", "B", "B", "N", "B", "N", "N", "N", "B", "B", "B", "N", "N", "N", "B", "B", "B", "N", "N", "N", "B", "B", "B", "N", "N", "N", "B", "B", "B", "N", "N", "N", "B", "B", "B", "N", "N", "N", "B", "B", "B", "N", "B", "N", "B", "N", "B", "B", "N", "N", "N", "B", "B", "N", "B", "B", "B", "N", "N", "B", "N", "N", "N", "B", "B", "N", "B", "B", "B", "N", "N", "Ti", "Ti", "Ti", "Ti", "B", "B", "B", "B", "Ti", "Ti", "Ti", "Ti", "B", "B", "B", "B", "Ti", "Ti", "Ti", "Ti", "B", "B", "B", "B", "Ti", "Ti"], "cartesian_positions_angstrom": [[-0.62, 1.981, -14.312], [-3.204, 3.772, -14.264], [0.62, 3.752, -13.437], [-1.968, 5.512, -13.324], [1.352, 2.078, -13.006], [-1.217, 3.871, -12.988], [-2.531, 2.0, -12.068], [0.039, 0.241, -12.038], [0.08, 2.946, -11.338], [-2.558, 4.662, -11.238], [-1.24, 1.14, -10.888], [-2.557, 6.209, -9.675], [-2.548, 2.771, -9.619], [-1.288, 1.839, -9.551], [-1.215, 5.526, -9.534], [1.23, 1.864, -9.469], [-0.004, 2.692, -9.42], [-0.012, -0.006, -8.327], [-2.545, 3.637, -8.336], [-3.847, 4.488, -8.307], [-1.261, 4.539, -8.311], [-1.28, 0.89, -8.294], [-0.001, 3.636, -8.268], [-2.561, 6.314, -7.042], [-2.544, 2.718, -7.034], [-1.269, 5.432, -7.03], [1.264, 1.807, -7.014], [-1.27, 1.808, -7.017], [-0.002, 2.717, -6.99], [-2.551, 3.615, -5.752], [-0.003, 0.004, -5.754], [-0.001, 3.612, -5.731], [-3.832, 4.515, -5.75], [-1.276, 4.522, -5.749], [-1.28, 0.903, -5.74], [-2.556, 2.709, -4.471], [-2.557, 6.325, -4.477], [-1.276, 1.808, -4.467], [-1.28, 5.421, -4.473], [0.002, 2.709, -4.459], [1.278, 1.805, -4.468], [-1.278, 4.517, -3.194], [-3.832, 4.517, -3.194], [-1.278, 0.903, -3.194], [-2.555, 3.613, -3.194], [-5.11, 3.613, -3.194], [0.0, 3.613, -3.194], [-2.555, 2.71, -1.916], [-2.555, 6.323, -1.916], [0.0, 2.71, -1.916], [-1.278, 5.42, -1.916], [1.278, 1.807, -1.916], [-1.278, 1.807, -1.916], [-1.278, 4.517, -0.639], [-3.832, 4.517, -0.639], [-1.278, 0.903, -0.639], [-2.555, 3.613, -0.639], [0.0, 0.0, -0.639], [0.0, 3.613, -0.639], [-2.555, 2.71, 0.639], [-2.555, 6.323, 0.639], [0.0, 2.71, 0.639], [-1.278, 5.42, 0.639], [-3.832, 5.42, 0.639], [-1.278, 1.807, 0.639], [-1.278, 4.517, 1.916], [-3.832, 4.517, 1.916], [-1.278, 0.903, 1.916], [-2.555, 3.613, 1.916], [-5.11, 3.613, 1.916], [0.0, 3.613, 1.916], [-2.555, 2.71, 3.194], [-2.555, 6.323, 3.194], [0.0, 2.71, 3.194], [-1.278, 5.42, 3.194], [1.278, 1.807, 3.194], [-1.278, 1.807, 3.194], [-1.274, 4.518, 4.462], [-0.005, 0.004, 4.468], [1.274, 4.523, 4.48], [-2.553, 3.617, 4.465], [-3.834, 4.516, 4.473], [0.002, 3.612, 4.467], [-1.281, 5.423, 5.73], [-2.556, 2.712, 5.744], [-2.557, 6.334, 5.746], [0.002, 2.705, 5.747], [-1.281, 1.81, 5.76], [1.284, 1.807, 5.752], [-1.279, 4.525, 6.987], [-2.546, 3.616, 7.02], [-0.013, 3.606, 7.012], [0.002, 0.017, 7.026], [-3.82, 4.522, 7.042], [-1.29, 0.895, 7.046], [-1.285, 5.448, 8.256], [-2.542, 6.354, 8.302], [-0.009, 2.675, 8.3], [-2.561, 2.696, 8.32], [1.296, 1.832, 8.329], [-1.291, 1.79, 8.339], [-1.29, 4.498, 9.397], [-0.066, 3.637, 9.488], [-2.555, 3.672, 9.537], [0.065, 0.085, 9.558], [-3.813, 4.558, 9.637], [1.263, 4.45, 9.668], [1.286, 2.829, 11.142], [-1.224, 4.683, 11.279], [-1.255, 2.035, 11.742], [-3.764, 3.768, 11.784], [-2.465, 5.705, 12.844], [0.137, 3.884, 12.863], [1.918, 3.742, 13.144], [-0.596, 5.594, 13.224], [0.672, 1.968, 14.065], [-1.866, 3.787, 14.093], [0.69, 4.689, 14.982], [-1.877, 6.505, 14.973], [-0.636, 2.825, 15.873], [-3.193, 4.632, 15.87], [-2.442, 2.981, 16.246], [0.114, 1.178, 16.238], [-1.21, 4.726, 17.151], [1.344, 2.917, 17.151], [-1.216, 2.013, 18.028], [-3.762, 3.82, 18.027], [0.11, 3.881, 18.931], [-2.445, 5.69, 18.943], [-0.64, 5.533, 19.31], [1.92, 3.73, 19.307], [-1.887, 3.797, 20.22], [0.7, 1.975, 20.209]]}}], "notes_on_the_results": {"notes": ["the search could add or remove atoms at the chemical potentials given, as if from a reservoir, and the interface energy includes what that gained; had the two crystals been their only source, with pure elements left over, the same cells would give 4.31 J/m², or less if those elements reacted in turn"]}, "run_times": ["structure search with the learned potential PET-MAD, 2 runs (120 to 133 atoms): 778 to 856 s each on 16 vCPUs (AMD EPYC).", "r²SCAN relaxation in our DFT code (133 atoms): 168 s on 16 vCPUs (AMD EPYC).", "r²SCAN single point in our DFT code (133 atoms): 251 s on 16 vCPUs (AMD EPYC)."]}